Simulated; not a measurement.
{"material": "amorphous SiO₂/largely crystalline HfO₂ with an oxide layer of 50% Li and 50% P", "family": "dipole layers between amorphous silica and largely crystalline hafnia", "design": {"dopant": "Li", "codopant": "P", "share": 50}, "added_cations_1e14_per_cm2": {"Li": 3.63, "P": 3.63}, "method": "Learned potentials made this structure. NEP89 quenched the two films, and PET-MAD relaxed them, and then, with every mass set to 25 u, melted the middle of the stack at 5000 K, held it at 3200 K for 4.5 ps, cooled it to 1400 K in 9 ps and then to 100 K, and relaxed it. r²SCAN at 500 eV (PAW, Γ point, dipole correction) then relaxed it for up to 12 steps, towards 0.12 eV/Å. Atoms tagged 0 stayed where the potentials put them, and those tagged 2 moved as one body. The undoped stacks' and crystalline oxides' values were calculated beforehand in the DFT code, with the same PAW files. A threshold shift is the vacuum step of a blank, which is the same stack with a layer of HfO₂, less this stack's. In trials with P alone, no chain of bonds joined the silica to the hafnia in 3 of 16 cells. The shift of such a cell is that of two separate faces with the oxide between them, and not of a bonded gate stack.", "check_against_measurements": "This method missed its check: for six elements, differences between mean shifts were 0.32 V off, where 0.25 was allowed and predicting no change gives 0.44. That supports a large change's direction, and not its size. The other quantities are unchecked. No measured shift was compared for Li. No measured shift was compared for P.", "limits": "There is no silicon channel, gate metal or fixed charge, and the layer was put at the interface by hand. The potentials have no explicit long-range electrostatics. PET-MAD's energies favour large dipoles more than r²SCAN's do, so it probably exaggerates differences between layers. The slab's free faces can set its gap. The melt's height is fixed by an assumed volume for each oxide, which the added thickness mostly repeats.", "note": "This is one small glass. Its step scatters from glass to glass by 0.6 to 1.2 V, depending on the layer, so only the mean of many is a prediction. A state's shares are as the DFT code divides it among the atoms, and another division would give other shares.", "zero_of_the_shifts": "The blank only adds HfO₂ to HfO₂, which should shift nothing, yet its vacuum step lies 0.26 ± 0.05 V from that of the stack with no layer, for an unknown cause. So the zero of these shifts is unsure by about that much, and those from the blank were mostly more negative than the measured ones.", "threshold_shift_of_all_cells_V": {"mean": -0.717, "standard_error": 0.1, "cells": 127, "mean_from_the_stack_with_no_layer": -0.445}, "r2SCAN": {"vacuum_step_hafnia_less_silica_eV": -0.304, "slab_gap_eV": 4.153, "highest_filled_state_shares": {"O": 0.93, "Si": 0.05, "Hf": 0.0, "P": 0.0, "Li": 0.02}, "lowest_empty_state_shares": {"O": 0.63, "Si": 0.32, "Hf": 0.04, "P": 0.0, "Li": 0.01}, "threshold_shift_V": -1.336, "largest_force_left_eV_per_angstrom": 0.114, "dopants": {"Li": {"effective_coordination_number": 3.1, "oxygen_bond_angstrom": 1.982, "share_of_its_oxygens_on_Si": 0.15, "share_of_its_oxygens_on_Hf": 0.92}, "P": {"effective_coordination_number": 3.93, "oxygen_bond_angstrom": 1.54, "share_of_its_oxygens_on_Si": 0.0, "share_of_its_oxygens_on_Hf": 0.93}}, "Si_O_Si_bridges": 45, "oxygens_on_one_Si": 5, "O_O_bonds": 0}, "HSE06_on_that_structure": {"vacuum_step_hafnia_less_silica_eV": -0.389, "slab_gap_eV": 5.261}, "structure_from_the_learned_potentials": {"cell_angstrom": [10.5, 10.5, 29.0], "elements": "O O Si O Si O Si O O O O Si O Si O O Si O O O O O O Si O O O O Si O O O Si Si Si O O Si O O Si O Si O O Si Si O O Si O Si Si O Si Si O O O O O O O O O O O Si O O Si Si O O Hf Hf O O O Hf Hf O O O O Hf Hf O Hf O Hf Hf O O O O O O O Hf Hf O O O O O O O O O Hf Hf O O O Hf Hf O O Hf O Hf O O O O Hf O Hf Hf O Hf Hf O O O O O Hf O Hf O O O O O P P O O P O P O O O Li Li O Li O Li O O", "tags": "00001100111011010101000000110000100001011011001110101111010001100100101011122122111212212221211121221111211112211212122221222111222112221212122111111111111111111111", "positions_angstrom": [[2.664, 7.051, 7.526], [5.564, 3.476, 7.998], [6.219, 0.589, 7.028], [2.446, 10.055, 8.938], [4.437, 4.362, 12.059], [7.801, 10.118, 10.389], [6.163, 3.412, 6.497], [1.375, 8.033, 5.494], [5.054, 2.943, 12.584], [6.879, 6.854, 10.124], [9.876, 7.838, 12.221], [8.824, 4.387, 7.315], [4.19, 7.009, 9.91], [4.956, 1.495, 11.765], [7.292, 1.156, 8.14], [0.804, 4.968, 14.178], [5.41, 6.345, 6.004], [5.398, 8.167, 11.939], [6.736, 7.254, 5.694], [0.001, 10.336, 10.014], [0.376, 8.959, 7.745], [8.032, 5.595, 7.995], [9.531, 3.603, 8.556], [0.558, 3.048, 8.578], [3.46, 4.846, 8.576], [6.916, 9.828, 6.293], [5.493, 5.464, 11.642], [5.86, 1.617, 10.381], [0.179, 8.973, 6.147], [4.008, 6.889, 5.31], [3.392, 2.081, 8.598], [5.607, 4.732, 5.68], [1.536, 4.839, 12.829], [7.649, 8.38, 6.485], [3.836, 6.4, 8.453], [9.908, 4.815, 6.175], [5.872, 1.86, 6.031], [9.244, 0.308, 10.925], [5.21, 6.528, 7.602], [1.162, 8.017, 10.158], [2.399, 2.621, 11.075], [7.77, 8.082, 8.096], [5.492, 6.946, 10.91], [9.481, 6.708, 9.863], [9.162, 8.438, 5.848], [3.307, 0.58, 7.975], [8.082, 6.824, 9.064], [3.328, 1.323, 11.392], [0.928, 5.734, 11.552], [0.934, 4.253, 6.069], [1.67, 3.188, 12.375], [4.21, 3.451, 8.862], [7.315, 1.082, 9.778], [5.116, 9.017, 14.458], [0.991, 9.327, 9.209], [5.9, 9.242, 13.076], [0.987, 2.714, 5.448], [3.774, 3.63, 10.584], [1.383, 4.032, 7.599], [1.86, 5.415, 5.436], [4.829, 0.07, 7.724], [1.255, 2.765, 9.982], [8.655, 1.8, 10.425], [2.594, 0.757, 6.52], [7.766, 3.491, 6.516], [6.793, 0.675, 16.049], [0.278, 0.039, 5.64], [2.464, 6.873, 5.906], [7.474, 9.149, 13.28], [0.528, 1.597, 7.829], [0.11, 7.066, 11.016], [1.073, 1.298, 6.299], [5.265, 6.995, 20.027], [2.46, 9.682, 19.123], [5.995, 5.203, 19.511], [2.541, 8.67, 23.27], [1.071, 8.673, 21.876], [5.948, 3.133, 15.742], [9.042, 8.681, 21.669], [2.543, 1.668, 23.269], [0.757, 8.828, 19.39], [5.298, 10.356, 20.002], [9.52, 5.782, 17.379], [1.396, 10.421, 23.69], [4.706, 8.473, 17.483], [2.542, 5.166, 23.267], [10.459, 3.419, 22.154], [10.382, 1.67, 17.753], [7.796, 5.172, 23.254], [3.84, 6.919, 23.639], [5.205, 6.92, 22.164], [6.236, 1.661, 19.506], [3.839, 10.419, 23.645], [10.488, 6.998, 20.001], [5.111, 6.248, 15.238], [4.34, 1.213, 15.567], [9.042, 1.67, 21.672], [10.328, 9.346, 17.697], [1.074, 5.169, 21.871], [5.203, 10.42, 22.166], [4.194, 8.736, 19.354], [1.439, 4.972, 18.441], [7.782, 8.412, 18.344], [2.12, 9.163, 15.943], [3.788, 8.674, 21.684], [5.326, 1.845, 17.736], [10.358, 10.456, 20.09], [5.309, 3.393, 20.074], [7.776, 3.002, 19.416], [6.317, 8.672, 21.87], [5.206, 3.419, 22.163], [9.774, 5.273, 19.335], [10.415, 3.421, 19.955], [6.32, 1.668, 21.877], [6.323, 5.365, 17.487], [10.461, 6.921, 22.152], [0.77, 0.321, 16.604], [9.092, 6.924, 23.622], [6.649, 10.418, 23.688], [7.794, 8.672, 23.255], [9.045, 5.172, 21.669], [7.83, 6.776, 17.275], [1.395, 3.42, 23.69], [9.091, 10.423, 23.632], [3.792, 1.667, 21.683], [0.184, 7.777, 14.967], [9.347, 1.706, 19.462], [3.983, 5.008, 18.445], [7.797, 1.669, 23.26], [10.457, 10.423, 22.157], [3.84, 3.416, 23.639], [4.095, 7.914, 15.667], [8.269, 9.838, 16.973], [6.32, 5.172, 21.869], [6.65, 3.424, 23.685], [1.398, 6.918, 23.685], [7.864, 5.978, 19.391], [9.09, 3.422, 23.625], [9.385, 9.069, 13.721], [3.791, 5.166, 21.683], [4.714, 4.778, 16.369], [1.073, 1.672, 21.874], [6.651, 6.922, 23.683], [2.628, 7.564, 14.194], [5.465, 0.257, 12.597], [1.098, 9.578, 13.657], [5.721, 1.714, 16.256], [2.954, 1.974, 15.887], [9.653, 10.473, 15.466], [1.865, 1.41, 14.976], [2.664, 5.845, 18.215], [2.593, 7.134, 19.04], [1.508, 8.485, 14.639], [3.213, 5.05, 12.802], [8.102, 8.182, 15.828], [2.907, 6.175, 16.702], [0.859, 0.949, 13.342], [1.422, 2.94, 18.474], [3.229, 3.456, 15.767], [0.258, 5.886, 15.608], [7.816, 0.55, 18.69], [7.731, 8.281, 20.209], [2.475, 1.582, 17.286], [9.618, 0.243, 12.478]]}, "structure_after_r2SCAN": {"cell_angstrom": [10.5, 10.5, 29.0], "elements": "O O Si O Si O Si O O O O Si O Si O O Si O O O O O O Si O O O O Si O O O Si Si Si O O Si O O Si O Si O O Si Si O O Si O Si Si O Si Si O O O O O O O O O O O Si O O Si Si O O Hf Hf O O O Hf Hf O O O O Hf Hf O Hf O Hf Hf O O O O O O O Hf Hf O O O O O O O O O Hf Hf O O O Hf Hf O O Hf O Hf O O O O Hf O Hf Hf O Hf Hf O O O O O Hf O Hf O O O O O P P O O P O P O O O Li Li O Li O Li O O", "tags": "00001100111011010101000000110000100001011011001110101111010001100100101011122122111212212221211121221111211112211212122221222111222112221212122111111111111111111111", "positions_angstrom": [[2.664, 7.051, 7.526], [5.564, 3.476, 7.998], [6.219, 0.589, 7.028], [2.446, 10.055, 8.938], [4.469, 4.325, 12.031], [7.803, 10.098, 10.363], [6.163, 3.412, 6.497], [1.375, 8.033, 5.494], [5.065, 2.901, 12.557], [6.914, 6.835, 10.121], [9.932, 7.769, 12.18], [8.824, 4.387, 7.315], [4.21, 6.996, 9.905], [4.982, 1.461, 11.729], [7.292, 1.156, 8.14], [0.835, 4.941, 14.112], [5.41, 6.345, 6.004], [5.431, 8.124, 11.914], [6.736, 7.254, 5.694], [0.003, 10.312, 10.001], [0.376, 8.959, 7.745], [8.032, 5.595, 7.995], [9.531, 3.603, 8.556], [0.558, 3.048, 8.578], [3.46, 4.846, 8.576], [6.916, 9.828, 6.293], [5.528, 5.409, 11.583], [5.883, 1.622, 10.349], [0.179, 8.973, 6.147], [4.008, 6.889, 5.31], [3.392, 2.081, 8.598], [5.607, 4.732, 5.68], [1.572, 4.812, 12.771], [7.649, 8.38, 6.485], [3.836, 6.4, 8.453], [9.908, 4.815, 6.175], [5.872, 1.86, 6.031], [9.245, 0.275, 10.916], [5.21, 6.528, 7.602], [1.198, 7.994, 10.125], [2.426, 2.584, 11.049], [7.77, 8.082, 8.096], [5.52, 6.907, 10.893], [9.52, 6.692, 9.815], [9.162, 8.438, 5.848], [3.307, 0.58, 7.975], [8.104, 6.823, 9.057], [3.36, 1.287, 11.347], [0.977, 5.681, 11.47], [0.934, 4.253, 6.069], [1.71, 3.158, 12.346], [4.21, 3.451, 8.862], [7.334, 1.069, 9.772], [5.26, 9.012, 14.401], [1.001, 9.316, 9.205], [5.996, 9.213, 12.997], [0.987, 2.714, 5.448], [3.796, 3.601, 10.561], [1.383, 4.032, 7.599], [1.86, 5.415, 5.436], [4.829, 0.07, 7.724], [1.272, 2.753, 9.968], [8.676, 1.776, 10.412], [2.594, 0.757, 6.52], [7.766, 3.491, 6.516], [6.979, 0.643, 15.836], [0.278, 0.039, 5.64], [2.464, 6.873, 5.906], [7.568, 9.099, 13.14], [0.528, 1.597, 7.829], [0.158, 7.021, 10.968], [1.073, 1.298, 6.299], [5.498, 6.944, 19.821], [2.67, 9.614, 18.894], [6.201, 5.149, 19.303], [2.802, 8.614, 23.066], [1.331, 8.617, 21.672], [6.139, 3.096, 15.511], [9.302, 8.625, 21.465], [2.804, 1.612, 23.065], [0.97, 8.77, 19.215], [5.54, 10.29, 19.789], [9.724, 5.771, 17.19], [1.656, 10.365, 23.486], [4.892, 8.366, 17.299], [2.803, 5.11, 23.063], [10.72, 3.363, 21.95], [10.612, 1.628, 17.589], [8.056, 5.115, 23.05], [4.101, 6.862, 23.435], [5.466, 6.864, 21.96], [6.436, 1.613, 19.301], [4.1, 10.363, 23.441], [10.701, 6.935, 19.8], [5.224, 6.179, 14.992], [4.528, 1.182, 15.361], [9.303, 1.614, 21.468], [10.529, 9.294, 17.528], [1.334, 5.112, 21.667], [5.464, 10.364, 21.962], [4.409, 8.678, 19.168], [1.633, 4.922, 18.251], [7.97, 8.371, 18.14], [2.305, 9.114, 15.764], [4.048, 8.618, 21.48], [5.541, 1.83, 17.527], [10.592, 10.41, 19.896], [5.538, 3.34, 19.871], [7.996, 2.957, 19.222], [6.578, 8.615, 21.666], [5.467, 3.363, 21.959], [9.973, 5.22, 19.15], [10.644, 3.37, 19.761], [6.58, 1.612, 21.673], [6.515, 5.33, 17.264], [10.721, 6.864, 21.948], [0.986, 0.265, 16.466], [9.353, 6.867, 23.418], [6.91, 10.362, 23.484], [8.055, 8.615, 23.051], [9.306, 5.116, 21.465], [8.03, 6.735, 17.075], [1.656, 3.364, 23.486], [9.351, 10.367, 23.428], [4.052, 1.611, 21.479], [0.354, 7.735, 14.873], [9.569, 1.672, 19.289], [4.178, 4.942, 18.23], [8.058, 1.613, 23.056], [10.718, 10.367, 21.953], [4.1, 3.36, 23.435], [4.212, 7.844, 15.503], [8.461, 9.825, 16.822], [6.58, 5.115, 21.665], [6.911, 3.368, 23.481], [1.658, 6.861, 23.481], [8.064, 5.928, 19.168], [9.351, 3.366, 23.421], [9.455, 8.987, 13.696], [4.052, 5.11, 21.479], [4.91, 4.727, 16.159], [1.334, 1.615, 21.67], [6.912, 6.866, 23.479], [2.756, 7.538, 13.984], [5.53, 0.216, 12.517], [1.19, 9.536, 13.508], [5.909, 1.683, 16.042], [3.139, 1.928, 15.693], [9.838, 10.466, 15.336], [2.049, 1.36, 14.792], [2.862, 5.788, 18.033], [2.815, 7.057, 18.885], [1.648, 8.45, 14.467], [3.243, 5.026, 12.745], [8.318, 8.173, 15.614], [3.062, 6.142, 16.524], [0.807, 0.907, 13.326], [1.622, 2.91, 18.281], [3.403, 3.413, 15.566], [0.451, 5.88, 15.568], [8.033, 0.514, 18.5], [7.926, 8.278, 20.019], [2.69, 1.532, 17.098], [9.639, 0.206, 12.456]]}, "run_times": ["melt and quench of 2 cells with the learned potential PET-MAD, 64 runs (164 atoms): 2,331 to 5,961 s each on 4 vCPUs (AMD EPYC, Intel Xeon).", "r²SCAN relaxation, 128 runs (164 atoms): 110 to 1,378 s each on 16 vCPUs (AMD EPYC, Intel Xeon).", "HSE06 single point, 4 runs (164 atoms): 411 to 694 s each on 16 vCPUs (AMD EPYC, Intel Xeon)."]}